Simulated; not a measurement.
{"formula": "MgSc2O4", "space_group": "Fd-3m", "property": "phonon spectrum", "method": {"name": "harmonic phonons by finite displacements in r²SCAN", "program": "The DFT code for the forces and phonopy 4.13 for the interpolation, with our own scripts for the force constants and sums", "known_error": "In our tests of r²SCAN on insulators without moments, the highest optical frequency at Γ, without any longitudinal shift, was typically 1.3% from the measured one (91 crystals) and the entropy at 298 K 1.2% (62), with nine in ten within about 6 and 4%, but one soft polar mode was 30% too low."}, "notes": ["The force constants are from frozen waves at 6 distinct wavevectors, on a superlattice that is at least 17 Å across.", "The LO–TO splitting is from Born charges and ε∞ found by perturbation theory with r²SCAN.", "The optical frequencies at Γ are without the shift of the longitudinal modes.", "The sums over the modes are given whether or not the crystal survives to each temperature, and leave out anharmonicity and thermal expansion.", "An instability between the calculated wavevectors could be missed, as could a weak one to a uniform strain.", "The Debye temperature is that of a Debye spectrum with the same mean frequency, and can lie far from the usual one, which rests on the sound waves.", "The dispersion's lines are in the reciprocal axes of the conventional cell, and run from Γ up to the wave that doubles the primitive cell. A point with * is interpolated, which is least sure for the lowest branches, and can make a real mode imaginary. At ζ = 0 the longitudinal modes have their shift for that direction.", "The remaining notes are on the crystal's structure and ground state.", "The gap in r²SCAN is typically 20 to 30% too narrow, by our tests."], "structure": {"origin_choice": 2, "cell": {"a": 8.746}, "sites": [["Mg", "8a", 0.125, 0.125, 0.125], ["Sc", "16d", 0.5, 0.5, 0.5], ["O", "32e", 0.2588, 0.2588, 0.2588]], "relaxed_in": "r²SCAN", "starting_structure": "a calculated one from the Alexandria database"}, "values": {"has_imaginary_modes": false, "highest_frequency_cm-1": 700, "optical_frequencies_at_gamma_cm-1": [132, 132, 132, 259, 259, 259, 271, 271, 290, 290, 290, 332, 332, 332, 360, 360, 360, 369, 369, 369, 384, 384, 411, 411, 411, 464, 464, 472, 472, 472, 518, 518, 518, 522, 565, 574, 574, 574, 629], "highest_longitudinal_frequency_at_gamma_cm-1": 700, "frequencies_at_zone_boundary_cm-1": {"L": [112, 112, 124, 172, 172, 216, 216, 237, 273, 273, 277, 300, 327, 327, 329, 334, 334, 344, 370, 370, 371, 371, 384, 395, 395, 400, 400, 452, 452, 462, 482, 486, 486, 502, 510, 510, 557, 557, 575, 589, 663, 668], "X": [131, 131, 169, 169, 218, 218, 246, 246, 254, 254, 295, 295, 301, 301, 338, 338, 354, 354, 371, 371, 392, 392, 396, 396, 403, 403, 410, 410, 422, 422, 486, 486, 500, 500, 518, 518, 573, 573, 593, 593, 633, 633]}, "dispersion_cm-1": {"(ζ, 0, 0)": {"ζ = 0": [0, 0, 0, 132, 132, 132, 259, 259, 259, 271, 271, 290, 290, 290, 332, 332, 360, 360, 360, 369, 369, 369, 384, 384, 405, 411, 411, 464, 464, 472, 472, 472, 483, 518, 518, 522, 565, 574, 574, 574, 629, 700], "ζ = 1/2": [93, 93, 149, 149, 153, 164, 231, 257, 272, 272, 274, 274, 276, 327, 338, 338, 368, 370, 373, 373, 384, 384, 389, 390, 390, 392, 394, 445, 453, 472, 476, 476, 491, 502, 508, 508, 565, 577, 577, 597, 625, 679], "ζ = 1": [131, 131, 169, 169, 218, 218, 246, 246, 254, 254, 295, 295, 301, 301, 338, 338, 354, 354, 371, 371, 392, 392, 396, 396, 403, 403, 410, 410, 422, 422, 486, 486, 500, 500, 518, 518, 573, 573, 593, 593, 633, 633]}, "(ζ, ζ, 0)": {"ζ = 0": [0, 0, 0, 132, 132, 132, 259, 259, 259, 271, 271, 290, 290, 290, 332, 332, 360, 360, 360, 369, 369, 369, 384, 384, 405, 411, 411, 464, 464, 472, 472, 472, 483, 518, 518, 522, 565, 574, 574, 574, 629, 700], "ζ = 1/2": [107, 136, 148, 162, 171, 215, 221, 223, 256, 267, 277, 292, 316, 329, 335, 352, 352, 361, 368, 369, 376, 379, 382, 386, 392, 400, 400, 438, 449, 461, 479, 494, 495, 499, 505, 505, 557, 561, 573, 616, 633, 671], "ζ = 1": [131, 131, 169, 169, 218, 218, 246, 246, 254, 254, 295, 295, 301, 301, 338, 338, 354, 354, 371, 371, 392, 392, 396, 396, 403, 403, 410, 410, 422, 422, 486, 486, 500, 500, 518, 518, 573, 573, 593, 593, 633, 633]}, "(ζ, ζ, ζ)": {"ζ = 0": [0, 0, 0, 132, 132, 132, 259, 259, 259, 271, 271, 290, 290, 290, 332, 332, 360, 360, 360, 369, 369, 369, 384, 384, 405, 411, 411, 464, 464, 472, 472, 472, 483, 518, 518, 522, 565, 574, 574, 574, 629, 700], "ζ = 1/4*": [72, 72, 128, 144, 157, 157, 238, 238, 264, 264, 277, 285, 310, 310, 336, 336, 349, 365, 365, 379, 380, 381, 381, 391, 391, 401, 401, 456, 456, 475, 478, 480, 480, 504, 509, 509, 563, 569, 569, 595, 633, 692], "ζ = 1/2": [112, 112, 124, 172, 172, 216, 216, 237, 273, 273, 277, 300, 327, 327, 329, 334, 334, 344, 370, 370, 371, 371, 384, 395, 395, 400, 400, 452, 452, 462, 482, 486, 486, 502, 510, 510, 557, 557, 575, 589, 663, 668]}}, "density_of_states": {"bin_width_cm-1": 40, "percent_of_modes": [0, 0, 2, 5, 5, 6, 7, 6, 11, 19, 6, 6, 13, 3, 5, 4, 2, 0]}, "mean_frequency_cm-1": 379, "mean_frequency_by_element_cm-1": {"Mg": 314, "Sc": 297, "O": 436}, "debye_temperature_of_the_mean_frequency_K": 727, "widest_gap_cm-1": 20, "branch_groups": [{"branches": 36, "range_cm-1": [0, 525], "kinetic_energy_percent": {"O": 53, "Sc": 31, "Mg": 16}}, {"branches": 6, "range_cm-1": [545, 700], "kinetic_energy_percent": {"O": 84, "Sc": 12}}], "zero_point_energy_meV_per_atom": 70.4, "vibrational_free_energy_meV_per_atom": {"50 K": 70, "100 K": 70, "200 K": 64, "298 K": 52, "600 K": -22, "1000 K": -175}, "vibrational_entropy_J_per_K_mol_atoms": {"50 K": 0.4, "100 K": 2.3, "200 K": 8.9, "298 K": 15.5, "600 K": 30.4, "1000 K": 42.5}, "isochoric_heat_capacity_J_per_K_mol_atoms": {"50 K": 1.1, "100 K": 5.3, "200 K": 14.1, "298 K": 18.8, "600 K": 23.1, "1000 K": 24.3}, "isochoric_specific_heat_at_298_K_J_per_g_K": 0.737, "mean_on_site_force_constant_N_per_m": {"Mg": 156, "Sc": 285, "O": 192}, "rms_displacement_along_one_axis_at_298_K_Å": {"Mg": 0.071, "Sc": 0.065, "O": 0.069}, "rms_displacement_along_one_axis_at_0_K_Å": {"Mg": 0.05, "Sc": 0.04, "O": 0.052}}, "ground_state": {"method": "r²SCAN", "program": "dft", "energy_above_hull_meV_per_atom": 45, "magnetic_order": "none"}, "notes_on_the_results": {"notes": ["The zone's boundary is listed only where a wave doubles the cell. The softest mode there has 65% of its kinetic energy on Sc and 30% on O, and moves the atoms mostly across the wavevector. Sc moves furthest."]}, "run_times": {"this_property": ["r²SCAN single point, 5 runs (14 atoms, 4×4×4 k-mesh): 8 to 19 s each on 4 vCPUs (AMD EPYC), summing to 75 s.", "r²SCAN single point, 24 runs: from 11 s (28 atoms, 32 k-points) to 29 s (56 atoms, 16 k-points) on 16 vCPUs (AMD EPYC), summing to 7.3 min.", "r²SCAN DFPT permittivity and Born charges with their ground state (14 atoms, 4×4×4 k-mesh, further k-points of its own for the field's response): 17 s on 4 vCPUs (AMD EPYC).", "phonopy, phonon spectrum and thermal properties from given force constants (14 atoms): 6 s on 4 vCPUs (Intel Xeon).", "phonopy, phonon density of states from given force constants (14 atoms): 4 s on 4 vCPUs (Intel Xeon).", "phonopy, phonon dispersion from given force constants (14 atoms): 2 s on 4 vCPUs (Intel Xeon).", "Together these used 2.1 vCPU-hours."]}}